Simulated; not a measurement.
{"formula": "Ti0.75Sc0.25Rh3", "space_group": "Pm-3m", "property": "random alloy", "of": {"alloy": "Ti1-xScxRh3", "x": 0.25}, "method": {"name": "r²SCAN on a special quasirandom cell of 64 atoms, at 0 K and without the entropy of mixing", "program": "The DFT code, and icet 4.0 for the arrangement", "known_error": "We have no test on such alloys, and in our tests on eight alloys of two metals, the mixing energy missed the measured or fitted one by 17 meV per atom on average, and by 48 in Cu–Au."}, "notes": ["Neither end member was found to have moments, and the cell was calculated without spin.", "The cell holds only 4 Sc atoms, so it is a rough stand-in for a random alloy.", "The distances are means over each shared site's 12 nearest atoms."], "structure": {"cell": {"a": 3.84}, "sites": [[{"Ti": 0.75, "Sc": 0.25}, "1a", 0, 0, 0], ["Rh", "3c", 0, 0.5, 0.5]], "relaxed_in": "r²SCAN", "starting_structure": "one between the relaxed TiRh3 and ScRh3, both begun in the structure of TiRh3, which is a measured one from the Crystallography Open Database"}, "values": {"mixing_energy_meV_per_atom": 3.8, "interaction_parameter_eV_per_shared_site": 0.081, "formation_energy_eV_per_atom": -0.661, "density_g_per_cm3": 10.44, "volume_Å3_per_atom": 14.16, "volume_above_vegards_law_percent": 0.0, "mean_nearest_neighbour_distances_Å": {"Ti–Rh": 2.7, "Sc–Rh": 2.75}}, "ground_state": {"method": "r²SCAN", "program": "dft", "energy_above_hull_meV_per_atom": 4}, "notes_on_the_results": {"notes": ["The mixing energy takes the end members on the cell's own k-points, and would be 2.8 meV per atom with them on their usual meshes. In our tests on small cells of metals, the k-points left errors of up to 4 meV per atom in the mixing energy.", "The structure is the supercell's average, in TiRh3's symmetry, and the atoms lie up to 0.07 Å from its sites. A learned potential took the relaxation's first steps, and DFT finished it.", "The formation energy is relative to ω-Ti (lower in r²SCAN than its usual form), hcp Sc (ferromagnetic in r²SCAN, unlike the real metal; the moments lower it by about 40 meV per atom) and fcc Rh.", "Another structure of this formula, one built by analogy with a form of ScTi₃Pd₁₂, in space group P4/mmm, lies 2 meV per atom below the crystal, which counts as a tie, and has nearly the same volume."]}, "run_times": {"this_property": ["r²SCAN single point, 35 runs: from 4 s (4 atoms, 256 k-points, spin-polarised) to 23 s (8 atoms, 432 k-points, spin-polarised, light settings) on 4 vCPUs (AMD EPYC), summing to 4.8 min.", "r²SCAN single point (64 atoms, 5×5×5 k-mesh): 3.8 min on 16 vCPUs (AMD EPYC).", "r²SCAN relaxation, 4 runs (4 atoms): from 5 s (686 k-points, 5 steps) to 12 s (3,456 k-points, 4 steps) on 4 vCPUs (AMD EPYC), summing to 32 s.", "r²SCAN relaxation (64 atoms, 60 k-points, 4 steps): 5.5 min on 16 vCPUs (AMD EPYC).", "r²SCAN single point with band energies, 2 runs (4 atoms, bands at 140 k-points): 5 s (864 k-points) and 5 s (686 k-points) on 4 vCPUs (AMD EPYC).", "The learned potential PET-MAD, first guess at the structure, which DFT may not use (4 atoms): 18 s on 4 vCPUs (AMD EPYC).", "The learned potential PET-MAD, relaxations of the shaken end members, with the choice of their supercell (64 atoms): 39 s on 4 vCPUs (AMD EPYC).", "icet and the learned potential PET-MAD, search for a special quasirandom structure, and its relaxation to start DFT from (64 atoms): 21 s on 4 vCPUs (AMD EPYC).", "Together these used 2.9 vCPU-hours.", "Its runs, timed or not, include those on its pure end members."]}}